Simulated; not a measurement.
{"series": "HfO2 with 1 Ca on cation sites and 1 anion vacancy, in a cell of 32 formula units, as a (111) film", "what_changes": "the strain", "about": "These values are gathered from the members' own records, and the series may have further members that aren't given here. A pair of members is compared in the methods that have both. The methods disagree on it if two put it in opposite orders, each by more than any stated margin, and it's otherwise too close to tell if one is within that margin. Signs are counted likewise. A percentage is null where the mean size is within the margin. Agreement between methods doesn't show that they're right.", "quantities": [{"quantity": "the monoclinic (P2₁/c) phase's energy over that of the polar phase in the film's named orientation, in meV per formula unit"}, {"quantity": "the tetragonal (P4₂/nmc) phase's energy over that of the polar phase in the film's named orientation, in meV per formula unit"}, {"quantity": "the best-oriented polar phase's energy over that of the polar phase in the film's named orientation, in meV per formula unit"}, {"quantity": "the polar phase's gap, in eV", "methods_and_checks": ["DFT, from structures that the learned potential PET-MAD proposed. Each semilocal functional has its own relaxations, and any other method is a single point on those of r²SCAN+rVV10. A film is a bulk cell, strained from its own composition's stress-free polar phase. The gap counts a defect's level. The nearest checks against measurements follow. The HSE06 gap, against a film of Hf0.5Zr0.5O2: 6% too high on 1 value (mark 10%). This met our marks."], "agreement": {"margin": 0.03, "all methods": {"on_each_pair's_order": {"agree": 10, "disagree": 0, "too_close_to_tell": 11}}}}, {"quantity": "the barrier to uniform reversal by the tetragonal structure, in meV per formula unit"}, {"quantity": "the barrier to uniform reversal across the cation planes, in meV per formula unit"}, {"quantity": "the barrier on the lowest free path found, in meV per formula unit"}, {"quantity": "the polarisation that reverses by the tetragonal structure, in μC/cm²", "methods_and_checks": ["DFT, from structures that the learned potential PET-MAD proposed. Each semilocal functional has its own relaxations, and any other method is a single point on those of r²SCAN+rVV10. A film is a bulk cell, strained from its own composition's stress-free polar phase. The nearest checks against measurements follow, for r²SCAN+rVV10. The polarisation by the tetragonal route, against spontaneous ones inferred from Y-doped HfO2 films: 12% off on 3 values (mark 20%). This met our marks. That polarisation, against √3 times the remanent one of (111) HfO2 films with Ce, Y or Zr: 2.1 times as large on 5 values (mark 20%); the changes are 46% off; 2 of 2 go the right way. This missed our marks. A remanent value counts only the part of a film that is polar and switches."], "agreement": {"margin": 0.3, "all methods": {"on_each_pair's_order": {"agree": 21, "disagree": 0}}}}, {"quantity": "the polarisation that reverses across the cation planes, in μC/cm²", "methods_and_checks": ["DFT, from structures that the learned potential PET-MAD proposed. Each semilocal functional has its own relaxations, and any other method is a single point on those of r²SCAN+rVV10. A film is a bulk cell, strained from its own composition's stress-free polar phase. The nearest checks against measurements follow, for r²SCAN+rVV10. The polarisation by the tetragonal route, against spontaneous ones inferred from Y-doped HfO2 films: 12% off on 3 values (mark 20%). This met our marks. That polarisation, against √3 times the remanent one of (111) HfO2 films with Ce, Y or Zr: 2.1 times as large on 5 values (mark 20%); the changes are 46% off; 2 of 2 go the right way. This missed our marks. A remanent value counts only the part of a film that is polar and switches."], "agreement": {"margin": 0.3, "all methods": {"on_each_pair's_order": {"agree": 20, "disagree": 0, "too_close_to_tell": 1}}}}]}